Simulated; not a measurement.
{"formula": "Cs3In2Br9", "space_group": "P6_3/mmc", "property": "Bader charges", "method": {"name": "r²SCAN+rVV10, with Bader's analysis of the density", "program": "our DFT code", "known_error": "In our tests on over 100 crystals, our DFT code's and VASP's mean charges of an element differed by 0.01 e in the median, and by about 0.3 e at most, in perchlorates, where our DFT code's match a calculation with all the electrons."}, "notes": ["A Bader charge is not an oxidation state: in a salt it's usually smaller, and in an alloy it also counts how the atoms share the space.", "Our own script averages the atoms' charges, and gives any maximum of the density on a bond between two like atoms of a non-metal or metalloid to those atoms.", "The remaining notes are on the crystal's structure and ground state.", "The gap of a halide in r²SCAN+rVV10 is typically 25 to 35% too narrow, by our tests."], "values": {"mean_charges_e": {"Cs": 0.86, "In": 1.51, "Br": -0.62}, "mean_basin_volumes_Å3": {"Cs": 38.6, "In": 15.2, "Br": 37.8}}, "structure": {"cell": {"a": 7.658, "c": 19.155}, "sites": [["Cs", "2b", 0, 0, 0.25], ["Cs", "4f", "1/3", "2/3", 0.0768], ["In", "4f", "1/3", "2/3", 0.6528], ["Br", "6h", 0.5073, 0.0146, 0.25], ["Br", "12k", 0.1645, 0.329, 0.5853]], "relaxed_in": "r²SCAN+rVV10", "starting_structure": "a calculated one from the Materials Cloud three-dimensional crystals database, as copied in the data set Massive Atomic Diversity"}, "ground_state": {"method": "r²SCAN+rVV10", "program": "our DFT code", "energy_above_hull_meV_per_atom": 0, "magnetic_order": "none"}, "run_times": {"this_property": ["Our DFT code, r²SCAN+rVV10 single point with Bader charges (28 atoms, 50 k-points): 26 s on 16 vCPUs (AMD EPYC)."]}}